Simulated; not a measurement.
{"formula": "Ti4SnC3", "space_group": "P6_3/mmc", "property": "plasma frequency and Fermi velocity", "method": {"name": "r²SCAN", "program": "The DFT code and BoltzTraP2 26.3.1", "known_error": "In our tests on 28 metals, its plasma frequencies missed the measured ones by 13% in the median and were mostly too high, most of all in the magnets Fe and FeSn, at 1.7 and 2.6 times the measured."}, "notes": ["BoltzTraP2 interpolated the bands from 676 irreducible k-points. The sums over the Fermi surface are at 300 K, without spin–orbit coupling. The plasma frequency is Drude's, unscreened. All electrons are taken to have one mean free path λ, which isn't calculated. Correlations that make electrons heavier are left out."], "structure": {"cell": {"a": 3.122, "c": 23.654}, "sites": [["Ti", "4e", 0, 0, 0.1508], ["Ti", "4f", "1/3", "2/3", 0.0502], ["Sn", "2c", "1/3", "2/3", 0.25], ["C", "2a", 0, 0, 0], ["C", "4f", "1/3", "2/3", 0.6068]], "relaxed_in": "r²SCAN", "starting_structure": "a calculated one, made by putting other elements into a structure from the Materials Project or the Crystallography Open Database and relaxing it with the learned potential PET-OMat"}, "values": {"plasma_frequency_eV": 3.58, "rms_fermi_velocity_1e5_m_per_s": 4.26, "resistivity_times_mean_free_path_1e-16_ohm_m2": 18.7, "lowest_plasma_frequency_eV": 3.27, "highest_plasma_frequency_eV": 3.73, "resistivity_times_mean_free_path_along_best_axis_1e-16_ohm_m2": 17.6, "resistivity_times_mean_free_path_along_worst_axis_1e-16_ohm_m2": 21.3}, "ground_state": {"method": "r²SCAN", "program": "dft", "energy_above_hull_meV_per_atom": 1, "magnetic_order": "none"}, "notes_on_the_results": {"notes": ["The plasma frequency is 3.73 eV in the ab plane and 3.27 along c, with a root mean square of 3.58. On their own k-mesh, these sums have 0.34 states per eV and atom at the Fermi level.", "The resistivity times λ is 17.6 × 10⁻¹⁶ Ω m² in the ab plane and 21.3 along c, with a harmonic mean of 18.7."]}, "run_times": {"this_property": ["r²SCAN single point with band energies, 7 runs (16 atoms, 338 k-points): from 9 s (bands at 54 k-points) to 24 s (bands at 320 k-points) on 16 vCPUs (AMD EPYC), summing to 1.9 min.", "BoltzTraP2, band interpolation and Boltzmann transport, 4 runs (16 atoms, 7 bands): from 6 s (54 irreducible k-points) to 10 s (676 irreducible k-points) on 4 vCPUs (Intel Xeon), summing to 31 s.", "Together these used 32 vCPU-minutes."]}}